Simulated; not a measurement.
{"formula": "PbZr3O4F6", "space_group": "Fm-3m", "property": "relaxed structure and formation energy", "method": {"name": "r²SCAN", "program": "dft", "known_error": "On oxides and halides in our tests, it missed measured formation enthalpies by 0.07 eV per atom and volumes by 1% on average. Its competing phases and elements may have used one too. Put on one zero, their energies agreed within 0.13 meV per atom in nine of ten, but about one magnetic run in fifty ended in another state."}, "notes": ["A learned potential took the relaxation's first steps, and DFT finished it. No distortion of lower symmetry was looked for, except any that an order of spins or orbitals brings, so the crystal may be unstable against one.", "The values with spin–orbit coupling rest on a further run, with no atom moved. All the others leave it out. In our tests on four compounds of Pb, formation energies lay 0.12 eV per atom below measured enthalpies on average without the coupling, and 0.03 below with it.", "The hull is built from a list of measured and predicted phases of these elements, in the same method. Most of those were relaxed by a learned potential and then loosely by DFT, which in a few left the potential's cell as it was.", "In our tests the cohesive energies of 22 transition metals missed by 0.4 eV per atom on average, and a compound carries its elements' errors in proportion.", "Without spin–orbit coupling, which lowers free atoms of Tl, Pb, Bi and Po, the cohesive energy is too high.", "Our list of phases has no other structure of this formula, so none was compared.", "The gap in r²SCAN is typically 20 to 30% too narrow, by our tests.", "With spin–orbit coupling a gap in r²SCAN is usually too narrow, so it needn't be nearer the real one than the gap without."], "values": {"formation_energy_eV_per_atom": -3.652, "energy_above_hull_meV_per_atom": 0, "cohesive_energy_eV_per_atom": 6.26, "band_gap_eV": 3.3, "gap_is_direct": false, "least_direct_gap_eV": 3.92, "density_g_per_cm3": 6.67, "volume_Å3_per_atom": 11.71, "magnetic_order": "none", "formation_energy_with_spin_orbit_eV_per_atom": -3.626, "band_gap_with_spin_orbit_eV": 3.06, "least_direct_gap_with_spin_orbit_eV": 3.61, "dimensions_of_bonding": 3, "is_polar": false, "nearest_neighbours_Å": {"Zr–O": 2.14, "Zr–F": 2.18, "Pb–O": 2.54}, "neighbours": {"Pb": "4 O at 2.54 Å [PbO₄ tetrahedron]", "Zr": "4 O at 2.14 Å and 4 F at 2.18 Å [ZrO₄F₄ square antiprism]", "O": "3 Zr at 2.14 Å and 1 Pb at 2.54 Å", "F": "2 Zr at 2.18 Å (159° apart)"}, "shortest_distances_of_other_pairs_Å": {"Zr–Zr": 3.45, "Pb–Zr": 3.88}, "lowest_mixture_of_other_formulas": [{"formula": "PbZrF6", "space_group": "Cmme", "share_of_atoms": 0.571, "formation_energy_eV_per_atom": -3.527, "structure_is_from": "the Materials Project"}, {"formula": "ZrO2", "space_group": "P2_1/c", "share_of_atoms": 0.429, "formation_energy_eV_per_atom": -3.742, "structure_is_from": "the Materials Project"}], "energy_above_that_mixture_meV_per_atom": -33}, "structure": {"cell": {"a": 10.947}, "sites": [["Pb", "8c", 0.25, 0.25, 0.25], ["Zr", "24e", 0.2769, 0, 0], ["O", "32f", 0.3841, 0.3841, 0.3841], ["F", "48h", 0, 0.164, 0.164]], "relaxed_in": "r²SCAN", "before_relaxation": {"source": "a calculated one from the Materials Project", "space_group": "Fm-3m", "cell": {"a": 11.089}, "sites": [["Pb", "8c", 0.25, 0.25, 0.25], ["Zr", "24e", 0.2771, 0, 0], ["O", "32f", 0.3842, 0.3842, 0.3842], ["F", "48h", 0, 0.164, 0.164]]}}, "notes_on_the_results": {"notes": ["Through its 4 O, Pb shares corners with 12 Zr. Through its 4 O and 4 F, Zr shares edges with 4 Zr, and corners with 4 Pb and 4 Zr.", "The formation energy is relative to fcc Pb, ω-Zr (lower in r²SCAN than its usual form), O₂ molecules and F₂ molecules.", "The relaxed crystal is itself among the listed phases, one from the Materials Project, and the Materials Project or the COD lists a sample in its space group.", "No moments survive from a start with parallel spins.", "The band gap is indirect, from Γ to X. The least direct gap lies at Γ."]}, "run_times": {"relaxation_and_ground_state": ["The learned potential PET-MAD, first guess at the structure, which DFT may not use (28 atoms): 20 s on 4 vCPUs (AMD EPYC).", "r²SCAN single point, 3 runs (28 atoms): from 8 s (3×3×3 k-mesh) to 16 s (5×5×5 k-mesh) on 4 vCPUs (AMD EPYC), summing to 35 s.", "r²SCAN relaxation (28 atoms, 3×3×3 k-mesh, 5 steps): 16 s on 4 vCPUs (AMD EPYC).", "r²SCAN single point with band energies, 2 runs (28 atoms, 3×3×3 k-mesh): 10 s (bands at 5 k-points) and 22 s (bands at 21 k-points) on 4 vCPUs (AMD EPYC).", "r²SCAN+SOC single point with band energies, 2 runs (28 atoms, 3×3×3 k-mesh): 14 s (bands at 9 k-points) and 20 s (with a search for the band edges over many further k-points) on 16 vCPUs (AMD EPYC).", "Together these used 16 vCPU-minutes."]}}